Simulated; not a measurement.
{"formula": "Ta8CN7", "space_group": "Fm-3m", "property": "phonon-limited electrical resistivity", "method": {"name": "An attempt at harmonic phonons and their coupling to the electrons by linear response in PBEsol, with spin–orbit coupling", "program": "dft", "known_error": "In our tests on 16 heavy metals it gave 0.6 to 1.3 times the measured resistivities, and typically 0.85 times."}, "notes": ["The second relaxation has no spin–orbit coupling.", "It's in PBEsol since the DFT code's linear response in r²SCAN doesn't take spin–orbit coupling."], "values": {"resistivity_300K_microohm_cm": null}, "structure": {"cell": {"a": 8.817}, "sites": [["Ta", "8c", 0.25, 0.25, 0.25], ["Ta", "24e", 0.2426, 0, 0], ["C", "4a", 0, 0, 0], ["N", "4b", 0.5, 0.5, 0.5], ["N", "24d", 0, 0.25, 0.25]], "relaxed_in": "r²SCAN", "starting_structure": "an ordered model of a disordered alloy, made by putting other elements into a structure from the Materials Project or the Crystallography Open Database and relaxing it with the learned potential PET-OMat"}, "ground_state": {"method": "r²SCAN", "program": "dft", "energy_above_hull_meV_per_atom": 325, "magnetic_order": "none"}, "notes_on_the_results": {"notes": ["No value is given. In PBEsol it has an imaginary harmonic phonon, of 23.7i meV at Γ. The crystal may distort, or be held by its atoms' own motion, or the functional may be wrong. Over the three modes of that frequency, N has 71% of the atoms' mean square displacement and Ta 26%. Of the mean square motion between N and its nearest neighbours (Ta), 3% is along the bonds and the rest across them. The run stops at the first phonon past about 2.5i meV, so any that it hadn't reached may be more strongly imaginary. For the linear response, the crystal was first relaxed again in PBEsol, where its volume is 1.5% smaller."]}, "run_times": {"this_property": ["PBEsol single point, 2 runs (16 atoms): 5 s (4×4×4 k-mesh) and 8 s (8×8×8 k-mesh) on 4 vCPUs (AMD EPYC).", "PBEsol relaxation (16 atoms, 6×6×6 k-mesh, 5 steps): 10 s on 4 vCPUs (AMD EPYC).", "PBEsol+SOC DFPT electron–phonon coupling with its ground state, Boltzmann resistivity and Eliashberg equations, stopped early after an imaginary phonon (16 atoms, 6×6×6 k-mesh, 2×2×2 q-mesh): 5.8 min on 60 vCPUs (Intel Xeon).", "Together these used 5.8 vCPU-hours."]}}